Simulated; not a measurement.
{"formula": "LaRu2GeAs", "space_group": "I4mm", "property": "plasma frequency and Fermi velocity", "method": {"name": "r²SCAN", "program": "The DFT code and BoltzTraP2 26.3.1", "known_error": "In our tests on 28 metals, its plasma frequencies missed the measured ones by 13% in the median and were mostly too high, most of all in the magnets Fe and FeSn, at 1.7 and 2.6 times the measured."}, "notes": ["BoltzTraP2 interpolated the bands from 210 irreducible k-points. The sums over the Fermi surface are at 300 K, without spin–orbit coupling. The plasma frequency is Drude's, unscreened. All electrons are taken to have one mean free path λ, which isn't calculated. Correlations that make electrons heavier are left out."], "values": {"plasma_frequency_eV": 3.9, "rms_fermi_velocity_1e5_m_per_s": 4.76, "resistivity_times_mean_free_path_1e-16_ohm_m2": 17.2, "lowest_plasma_frequency_eV": 3.06, "highest_plasma_frequency_eV": 5.17, "resistivity_times_mean_free_path_along_best_axis_1e-16_ohm_m2": 10.4, "resistivity_times_mean_free_path_along_worst_axis_1e-16_ohm_m2": 25.7}, "structure": {"cell": {"a": 4.259, "c": 10.324}, "sites": [["La", "2a", 0, 0, 0], ["Ru", "4b", 0, 0.5, 0.2472], ["Ge", "2a", 0, 0, 0.3626], ["As", "2a", 0, 0, 0.6337]], "relaxed_in": "r²SCAN", "starting_structure": "a calculated one from the Open Quantum Materials Database"}, "ground_state": {"method": "r²SCAN", "program": "dft", "energy_above_hull_meV_per_atom": 15, "magnetic_order": "none"}, "notes_on_the_results": {"notes": ["The plasma frequency is 3.06 eV in the ab plane and 5.17 along c, with a root mean square of 3.90. On their own k-mesh, these sums have 0.48 states per eV and atom at the Fermi level.", "The resistivity times λ is 25.7 × 10⁻¹⁶ Ω m² in the ab plane and 10.4 along c, with a harmonic mean of 17.2."]}, "run_times": {"this_property": ["r²SCAN single point with band energies, 3 runs (5 atoms, 512 k-points): from 14 s (bands at 210 k-points) to 40 s (bands at 320 k-points) on 4 vCPUs (AMD EPYC), summing to 69 s.", "BoltzTraP2, band interpolation and Boltzmann transport, 2 runs (5 atoms, 4 bands): 4 s (89 irreducible k-points) and 4 s (210 irreducible k-points) on 4 vCPUs (AMD EPYC).", "Together these used 5.1 vCPU-minutes."]}}